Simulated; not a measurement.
{"step": "CH3C* → CH3* + C*", "face": "Ir(211)", "about": "Part of a network of reactions for the thermal atomic layer deposition of Ir on itself. The slab was cut from the crystal at rev-vdW-DF2's lattice (a = 3.859 Å), and is 8.5 Å thick, with its lowest 50% of atoms held. It has (111) terraces three atoms wide, between (100) steps. In rev-vdW-DF2's tests of this slab with Cl, CO and an adatom, a finer k-mesh than the energies' moved an energy of adsorption by up to 0.008 eV (0.4%), a wider cell (where the site was the same) by 0.009 eV (0.5%), and more held layers by 0.02 eV (1.2%), where the percentages are of those energies' mean size.", "method": "Plane-wave PAW DFT in our DFT code. rev-vdW-DF2 made the structures and vibrations, from starts that learned potentials proposed, and r²SCAN+rVV10, optB88-vdW and RPBE are single points on those structures. optB88-vdW is close kin to rev-vdW-DF2, so their agreement shows little, and RPBE has no dispersion, so it binds large fragments too weakly. A star marks what is adsorbed. Each fragment is alone in its cell on a clean face, where a film that grows is crowded and rough. Energies are electronic, with no zero-point energy unless they say so. The slab is Ir72, with its lowest 36 atoms held, in a cell of 1.09 nm² by 25 Å, with a dipole correction. Its k-mesh is 2×2 shifted for structures and 3×3 shifted for energies, which are extrapolated from a Gaussian smearing of 0.2 eV. Each energy had a search for lower electronic states. rev-vdW-DF2's also tested for a magnet, and the other methods have spin only where it found one. Wavenumbers are with the slab held still, so by the reduced mass the stretch of a bond to one of its atoms is too low, by up to about half where that atom is much the lighter. Reactants and products are each at their lowest found, and apart, from runs that aren't among those timed here. Atoms count as bonded within 1.22 times the sum of their covalent radii plus 0.1 Å, and hollows of different stacking aren't told apart.", "search": "The learned potential PET-MAD began 18 scans and 40 guesses with the bonds half made, and refined the lowest, which it also tried at 24 other places. Another learned potential climbed from 32 copies of the lowest tops. DFT tried 3 of the lowest paths, and a lower one may exist. Moves between sites and conformers are taken to be faster than the step. One calculator jumped between all these structures, which is the likely cause of any warning on its trajectory's energy.", "known_errors": ["Against 15 barriers of small molecules on Ru, Rh, Ir and NiAl, derived from measurements (three are those of functionals that match molecular beams, one of them RPBE), the mean absolute error was 0.41 eV (46% of the mean size) in rev-vdW-DF2, 0.50 (55%) in r²SCAN+rVV10, 0.35 (39%) in optB88-vdW and 0.16 (18%) in RPBE. On average rev-vdW-DF2 put the 7 from the gas 0.56 eV (77%) too low, the 5 splittings on the surface 0.29 eV (31%) too low and the 3 recombinations 0.28 eV (22%) too high. In rev-vdW-DF2, 29 differences between them of over 0.2 eV (0.87 on average) were 58% off, and 86% had the right sign. So rev-vdW-DF2 missed our pass mark (0.2 eV and 25%, with differences under 50% off and 85% right in sign). RPBE met it. Trends between faces are barely tested. No measured case had a halogen, a precursor or a large ligand, or was on Mo or a silicide.", "A random 162 steps were searched again on PET-MAD alone, about three times as hard and from another seed. In rev-vdW-DF2 its top was over 0.1 eV lower (about 14% of a typical barrier) in 24, and that much higher in 11. Only 10 of the lower ones were converged saddles that lead to the products, and those were at most 0.5 eV lower.", "As a test of the program alone, VASP made r²SCAN+rVV10 single points on the same structures for 1099 steps of smaller fragments without spin. Its barriers differed from our DFT code's by a mean 0.004 eV (0.6% of their mean size), and by at most 0.03."], "outcome": "The top is a saddle that was converged on DFT's forces, with a negative curvature along its mode. DFT relaxations from its two sides gave the structures before and after it. Those could stop at 0.05 eV/Å, so either may be a shelf and no true minimum.", "top_above_the_reactants_eV": {"rev-vdW-DF2": 1.53, "r²SCAN+rVV10": 1.51, "optB88-vdW": 1.56, "RPBE": 1.59, "range": "0.08 eV, 5% of their mean size (0.05 eV without RPBE)"}, "reaction_energy_eV": {"rev-vdW-DF2": 0.29, "r²SCAN+rVV10": 0.1, "optB88-vdW": 0.35, "RPBE": 0.4, "range": "0.30 eV, 105% of their mean size (0.25 eV without RPBE)", "signs": "agree"}, "rates": {"about": "By transition-state theory, at kT/h over the highest in free energy of the top and the two sides, with no tunnelling, diffusion or count of equivalent paths. Where two fragments meet, a constant is per site, and is to be multiplied by both coverages. The adsorbate's atoms vibrate harmonically on a rigid slab, with imaginary modes and those under 50 cm⁻¹ raised to that, which understates the entropy of what is loosely bound.", "°C": [200, 300, 400], "forward": {"rev-vdW-DF2_zero_point_change_to_the_top_eV": -0.08, "rev-vdW-DF2_prefactor_over_the_top_at_300_°C_per_s": "1.9e+13", "log10_rate_constant_per_s": {"rev-vdW-DF2": [-2.3, 0.5, 2.5], "r²SCAN+rVV10": [-2.0, 0.7, 2.6], "optB88-vdW": [-2.5, 0.3, 2.3], "RPBE": [-2.9, 0.0, 2.0], "range": [0.9, 0.7, 0.6], "range_without_RPBE": [0.5, 0.4, 0.3]}}, "backward": {"rev-vdW-DF2_zero_point_change_to_the_top_eV": 0.02, "rev-vdW-DF2_prefactor_over_the_top_at_300_°C_per_s": "2.9e+13", "log10_rate_constant_per_s": {"rev-vdW-DF2": [-0.1, 2.4, 4.0], "r²SCAN+rVV10": [-1.8, 0.9, 2.8], "optB88-vdW": [0.3, 2.7, 4.3], "RPBE": [0.5, 2.9, 4.5], "range": [2.3, 2.0, 1.7], "range_without_RPBE": [2.1, 1.8, 1.5]}}}, "in_rev-vdW-DF2": {"apart": {"CH3C*": "C to 3 Ir", "CH3*": "C to 2 Ir; H to 1 Ir", "C*": "C to 3 Ir"}, "along_the_path": {"before": {"eV_against_the_top_on_the_structures_mesh": -1.56, "parting_C1–C2_Å": 1.5, "bonded": "C to 3 Ir"}, "top": {"eV_against_the_top_on_the_structures_mesh": 0.0, "parting_C1–C2_Å": 2.02, "bonded": "C to 3 Ir; C to 1 Ir"}, "after": {"eV_against_the_top_on_the_structures_mesh": -0.98, "parting_C1–C2_Å": 3.14, "bonded": "C to 3 Ir; C to 1 Ir"}}, "at_the_top": {"bonds_to_the_slab_Å": {"C1–Ir(s)": [1.92, 1.94, 1.98], "C2–Ir(s)": [2.28]}, "own_bonds_Å": {"C2–H3": 1.11, "C2–H4": 1.09, "C2–H5": 1.09}, "bader_charge_e": -0.39, "bader_charges_e": {"C1": -0.43, "C2": -0.15, "H3": 0.07, "H4": 0.06, "H5": 0.06}, "work_function_eV": {"clean": 5.53, "with_it": 5.14}, "d_band_centre_of_the_bonded_atoms_when_clean_eV": -2.03, "largest_move_of_a_slab_atom_Å": 0.18, "wavenumbers_cm-1": "462i 64i 108 333 367 527 575 708 819 1145 1357 1388 2898 3037 3108", "structure_Å": "C1 0.00 0.00 0.81; C2 -0.66 1.18 2.30; H3 -0.87 2.26 2.45; H4 0.22 0.91 2.89; H5 -1.54 0.58 2.56; Ir(s) -0.86 -1.01 -0.66; Ir(s) 1.77 -0.13 0.08; Ir(s) -0.51 1.73 0.10"}}, "run_times": ["a search for a fragment's poses with the learned potential PET-MAD (77 atoms): 149 s on 16 vCPUs (AMD EPYC).", "a search for a step's saddles with the learned potential PET-MAD (77 atoms): 793 s on 16 vCPUs (AMD EPYC).", "rev-vdW-DF2 search for a saddle and its ends in our DFT code, with the learned potential PET-MAD choosing the steps (77 atoms): 990 s on 16 vCPUs (AMD EPYC).", "rev-vdW-DF2 relaxation of a slab in our DFT code (72 atoms): 37 s on 16 vCPUs (AMD EPYC).", "rev-vdW-DF2 single point on a slab in our DFT code, with a search for lower electronic states, 3 runs (72 to 77 atoms): 23 to 332 s each on 16 vCPUs (AMD EPYC).", "r²SCAN+rVV10 single point on a slab in our DFT code, with a search for lower electronic states, 2 runs (72 to 77 atoms): 120 to 274 s each on 16 vCPUs (AMD EPYC, Intel Xeon).", "optB88-vdW single point on a slab in our DFT code, with a search for lower electronic states, 2 runs (72 to 77 atoms): 48 to 156 s each on 16 vCPUs (AMD EPYC, Intel Xeon).", "RPBE single point on a slab in our DFT code, with a search for lower electronic states, 2 runs (72 to 77 atoms): 37 to 180 s each on 16 vCPUs (AMD EPYC, Intel Xeon).", "searches for saddles and their ends with a learned potential, and not DFT (77 atoms): 31 s on one shared H100.", "rev-vdW-DF2 force constants of an adsorbate by finite differences in our DFT code (77 atoms): 515 s on 16 vCPUs (AMD EPYC)."]}